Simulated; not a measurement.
{"formula": "K3Sn(CO3)(PO4)", "space_group": "P2_1/m", "property": "relaxed structure and formation energy", "method": {"name": "r²SCAN", "program": "dft", "known_error": "On oxides and halides in our tests, it missed measured formation enthalpies by 0.07 eV per atom and volumes by 1% on average. Its competing phases and elements may have used any of our builds. Put on one zero, their energies agreed within 0.13 meV per atom in nine of ten, but about one magnetic run in fifty ended in another state."}, "notes": ["A learned potential took the relaxation's first steps, and DFT finished it. No distortion of lower symmetry was looked for, except any that an order of spins or orbitals brings, so the crystal may be unstable against one.", "The values with spin–orbit coupling rest on a further run, with no atom moved. All the others leave it out.", "The hull is built from a list of measured and predicted phases of these elements, in the same method. Most of those were relaxed by a learned potential and then loosely by DFT, which in a few left the potential's cell as it was.", "A label such as K1 counts that element's sites, in the structure's order.", "Our list of phases has no other structure of this formula, so none was compared.", "The gap in r²SCAN is typically 20 to 30% too narrow, by our tests."], "structure": {"cell": {"a": 6.215, "b": 7.03, "c": 9.838, "beta": 95.31}, "sites": [["K", "2e", 0.223, 0.25, 0.4196], ["K", "4f", 0.2941, 0.0044, 0.7642], ["Sn", "2e", 0.8192, 0.25, 0.8711], ["C", "2e", 0.7568, 0.25, 0.5751], ["P", "2e", 0.2044, 0.25, 0.105], ["O", "2e", 0.1527, 0.25, 0.9456], ["O", "2e", 0.446, 0.25, 0.1409], ["O", "2e", 0.5686, 0.25, 0.619], ["O", "2e", 0.7855, 0.25, 0.4489], ["O", "2e", 0.929, 0.25, 0.6652], ["O", "4f", 0.0987, 0.0734, 0.1661]], "relaxed_in": "r²SCAN", "before_relaxation": {"source": "a calculated one from the Alexandria database", "space_group": "P2_1/m", "cell": {"a": 6.201, "b": 7.25, "c": 9.982, "beta": 95}, "sites": [["K", "2e", 0.22, 0.25, 0.4184], ["K", "4f", 0.2885, 0.0012, 0.7648], ["Sn", "2e", 0.8121, 0.25, 0.8706], ["C", "2e", 0.7499, 0.25, 0.575], ["P", "2e", 0.2171, 0.25, 0.101], ["O", "2e", 0.1528, 0.25, 0.9433], ["O", "2e", 0.4635, 0.25, 0.1257], ["O", "2e", 0.5602, 0.25, 0.6205], ["O", "2e", 0.7769, 0.25, 0.4488], ["O", "2e", 0.9256, 0.25, 0.6629], ["O", "4f", 0.1162, 0.0771, 0.166]]}}, "values": {"formation_energy_eV_per_atom": -2.049, "energy_above_hull_meV_per_atom": 48, "cohesive_energy_eV_per_atom": 4.87, "band_gap_eV": 3.79, "gap_is_direct": false, "least_direct_gap_eV": 4.33, "density_g_per_cm3": 3.03, "volume_Å3_per_atom": 16.46, "magnetic_order": "none", "formation_energy_with_spin_orbit_eV_per_atom": -2.047, "band_gap_with_spin_orbit_eV": 3.78, "least_direct_gap_with_spin_orbit_eV": 4.31, "dimensions_of_bonding": 3, "is_polar": false, "nearest_neighbours_Å": {"C–O": 1.27, "P–O": 1.51, "Sn–O": 2.13, "K–O": 2.53}, "neighbours": {"K1": "6 O at 2.76 to 3.18 Å [1 more O at 3.48 Å]", "K2": "6 O at 2.53 to 2.94 Å", "Sn": "5 O (4 at 2.13 to 2.37 and 1 at 2.80 Å)", "C": "3 O (1 at 1.27, 1 at 1.28 and 1 at 1.32 Å)", "P": "4 O (1 at 1.51, 2 at 1.55 and 1 at 1.57 Å)", "O1 and O6": "1 P at 1.55 to 1.57 Å, 1 Sn at 2.13 to 2.37 Å (P–O–Sn 116 to 127°) and 2 K at 2.65 to 2.83 Å", "O2": "1 P at 1.51 Å and 3 K (2 at 2.53 and 1 at 3.18 Å)", "O3": "1 C at 1.28 Å, 3 K (1 at 2.77 and 2 at 2.89 Å) and 1 Sn at 2.80 Å", "O4": "1 C at 1.27 Å and 3 K at 2.76 Å", "O5": "1 C at 1.32 Å, 1 Sn at 2.20 Å (C–O–Sn 108°) and 3 K (2 at 2.94 and 1 at 3.16 Å)"}, "shortest_distances_of_other_pairs_Å": {"Sn–C": 2.9, "K–P": 3.09, "K–C": 3.4, "K–K": 3.45, "K–Sn": 3.66}, "lowest_mixture_of_other_formulas": [{"formula": "K4P2O7", "space_group": "C2", "share_of_atoms": 0.5, "formation_energy_eV_per_atom": -2.448, "structure_is_by_analogy": true}, {"formula": "SnO2", "space_group": "P4_2/mnm", "share_of_atoms": 0.231, "formation_energy_eV_per_atom": -1.869, "structure_is_from": "the Materials Project"}, {"formula": "K2CO3", "space_group": "P2_1/c", "share_of_atoms": 0.231, "formation_energy_eV_per_atom": -1.914, "structure_is_from": "the Materials Project"}, {"formula": "C", "share_of_atoms": 0.038}], "energy_above_that_mixture_meV_per_atom": 48}, "notes_on_the_results": {"notes": ["Through its 5 O, Sn shares an edge with 1 C, and corners with 3 P. Through its 3 O, C shares an edge with 1 Sn. Through its 4 O, P shares corners with 3 Sn. That count leaves out K.", "The formation energy is relative to bcc K, grey Sn, graphite, black P (measured enthalpies usually start from red P or else from white P, which lies higher) and O₂ molecules.", "No moments survive from a start with parallel spins.", "The band gap is indirect, from a point near k = (0.5, 0.47, 0) to the zone-boundary point k = (0, 0, 0.5). The least direct gap lies at a point near k = (0.03, 0.35, 0.49). Here k is in the reciprocal axes of the conventional cell."]}, "run_times": {"relaxation_and_ground_state": ["The learned potential PET-MAD, first guess at the structure, which DFT may not use (26 atoms): 11 s on 4 vCPUs (Intel Xeon).", "r²SCAN single point, 2 runs (26 atoms): 14 s (24 k-points, spin-polarised) and 14 s (90 k-points) on 16 vCPUs (Intel Xeon).", "r²SCAN single point (26 atoms, 18 k-points): 18 s on 4 vCPUs (Intel Xeon).", "r²SCAN relaxation (26 atoms, 24 k-points, 7 steps): 12 s on 16 vCPUs (Intel Xeon).", "r²SCAN single point with band energies, 5 runs (26 atoms, 24 k-points): from 6 s (bands at 19 k-points) to 35 s (bands at 75 k-points) on 16 vCPUs, summing to 85 s.", "r²SCAN single point with band energies (26 atoms, 24 k-points, bands at 10 k-points): 28 s on 4 vCPUs (Intel Xeon).", "r²SCAN+SOC single point with band energies (26 atoms, 18 k-points, bands at 16 k-points): 32 s on 16 vCPUs (Intel Xeon).", "Together these used 46 vCPU-minutes."]}}